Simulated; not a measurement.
{"formula": "AuNb2Se6", "space_group": "C2/m", "property": "plasma frequency and Fermi velocity", "method": {"name": "r²SCAN+rVV10", "program": "The DFT code and BoltzTraP2 26.3.1", "known_error": "In our tests on 28 metals, its plasma frequencies missed the measured ones by 13% in the median and were mostly too high, most of all in the magnets Fe and FeSn, at 1.7 and 2.6 times the measured."}, "notes": ["BoltzTraP2 interpolated the bands from 760 irreducible k-points. The sums over the Fermi surface are at 300 K, without spin–orbit coupling. The plasma frequency is Drude's, unscreened. All electrons are taken to have one mean free path λ, which isn't calculated. Correlations that make electrons heavier are left out."], "values": {"plasma_frequency_eV": 2.18, "rms_fermi_velocity_1e5_m_per_s": 3.48, "resistivity_times_mean_free_path_1e-16_ohm_m2": 41.7, "lowest_plasma_frequency_eV": 0.7, "highest_plasma_frequency_eV": 3.46, "resistivity_times_mean_free_path_along_best_axis_1e-16_ohm_m2": 18.3, "resistivity_times_mean_free_path_along_worst_axis_1e-16_ohm_m2": 243}, "structure": {"cell": {"a": 12.597, "b": 3.423, "c": 10.543, "beta": 116.24}, "sites": [["Au", "2a", 0, 0, 0], ["Nb", "4i", 0.3176, 0, 0.7083], ["Se", "4i", 0.01, 0, 0.2435], ["Se", "4i", 0.223, 0, 0.131], ["Se", "4i", 0.3413, 0, 0.46]], "relaxed_in": "r²SCAN+rVV10", "starting_structure": "a calculated one from the Alexandria database"}, "ground_state": {"method": "r²SCAN+rVV10", "program": "dft", "energy_above_hull_meV_per_atom": 20, "magnetic_order": "none"}, "notes_on_the_results": {"notes": ["The plasma frequency is 3.46 eV along b, 1.35 at 11° from [101] and 0.70 along [10−1], with a root mean square of 2.18. On their own k-mesh, these sums have 0.34 states per eV and atom at the Fermi level.", "The resistivity times λ is 18.3 × 10⁻¹⁶ Ω m² along b, 76.9 at 3° from [101] and 243 at 9° from [10−1], with a harmonic mean of 41.7."]}, "run_times": {"this_property": ["r²SCAN+rVV10 single point with band energies (9 atoms, 225 k-points, bands at 111 k-points): 27 s on 4 vCPUs (Intel Xeon 6975P-C).", "r²SCAN+rVV10 single point with band energies, 3 runs (9 atoms, 225 k-points): from 12 s to 14 s (both of those: bands at 320 k-points) on 16 vCPUs (AMD EPYC), summing to 39 s.", "r²SCAN+rVV10 single point with band energies (9 atoms, 225 k-points, bands at 760 k-points): 4 s on one H100 GPU.", "BoltzTraP2, band interpolation and Boltzmann transport, 3 runs (9 atoms, 3 bands): from 4 s (111 irreducible k-points) to 4 s (760 irreducible k-points) on 4 vCPUs (Intel Xeon), summing to 12 s.", "Together these used 13 vCPU-minutes and 4 s of an H100."]}}